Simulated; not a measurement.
{"formula": "Y2CuPdO6", "space_group": "P2_1/c", "property": "electric field gradients and quadrupole couplings", "method": {"name": "r²SCAN+U (U = 3 eV on Cu)", "program": "dft", "known_error": "In our tests on 74 crystals, none a known magnet or with a U, 83 quadrupole couplings lay typically 10% from the measured ones, but small ones can be far off, and in four salts with nearly degenerate d orbitals Fe's Mössbauer splittings were mostly 1.6 to 3 times too large."}, "notes": ["The gradients are for atoms at rest. Vzz is the tensor's principal value of largest size. A coupling is the size of eQVzz/h, for the isotope's tabulated quadrupole moment Q (Stone, IAEA, INDC(NDS)-0833, 2021). A site's number counts its element's sites in the structure's order.", "The gradients are those of the magnetic state, whose order, uneven filling of the orbitals or slight distortion can give a site a gradient or an asymmetry that the structure's symmetry forbids. Where it makes a site's atoms differ, the largest is given. An NQR line leaves out the hyperfine field of that order, which would split it.", "The remaining notes are on the crystal's structure and ground state.", "In our tests on ten oxides and oxychlorides of divalent Cu, the gap in r²SCAN with a U missed measured ones by 0.4 eV on average, and was from 1.0 too narrow to 0.4 too wide.", "r²SCAN+U can choose the wrong magnetic order, or give one to a crystal that really has none.", "Where Cu is beyond divalent, the gap and the moments can be false: r²SCAN with a U gave both to LaCuO₃, whose films are paramagnetic metals (Wang et al., arXiv:2504.07369, 2025)."], "caution": "The crystal's structure or ground state is in some doubt; see the notes after the results.", "values": {"sites": {"Y": {"Vzz_1e21_V_per_m2": -7.88, "asymmetry": 0.3}, "Cu": {"Vzz_1e21_V_per_m2": 19.8, "asymmetry": 0.19, "Vzz_axis": "towards a neighbouring O", "isotope": "63Cu", "quadrupole_coupling_size_MHz": 105, "highest_NQR_line_MHz": 53.0}, "Pd": {"Vzz_1e21_V_per_m2": null}, "O1": {"Vzz_1e21_V_per_m2": 11.4, "asymmetry": 0.43, "isotope": "17O", "quadrupole_coupling_size_MHz": 7.06, "highest_NQR_line_MHz": 2.05}, "O2": {"Vzz_1e21_V_per_m2": 12.3, "asymmetry": 0.15, "isotope": "17O", "quadrupole_coupling_size_MHz": 7.63, "highest_NQR_line_MHz": 2.28}, "O3": {"Vzz_1e21_V_per_m2": 12.8, "asymmetry": 0.16, "isotope": "17O", "quadrupole_coupling_size_MHz": 7.9, "highest_NQR_line_MHz": 2.36}}}, "structure": {"cell": {"a": 5.323, "b": 5.808, "c": 9.048, "beta": 125.69}, "sites": [["Y", "4e", 0.2719, 0.0826, 0.7504], ["Cu", "2a", 0, 0, 0], ["Pd", "2d", 0.5, 0, 0.5], ["O", "4e", 0.1246, 0.0458, 0.2452], ["O", "4e", 0.2434, 0.681, 0.056], ["O", "4e", 0.3825, 0.1974, 0.056]], "relaxed_in": "r²SCAN+U (U = 3 eV on Cu)", "starting_structure": "a calculated one from the Alexandria database"}, "ground_state": {"method": "r²SCAN+U", "program": "dft", "energy_above_hull_meV_per_atom": 37, "magnetic_order": "ferromagnetic", "kind_of_order_is_decided_in_this_method": false}, "notes_on_the_results": {"notes": ["In 10²¹ V/m², Vzz comes out as −2.96 (asymmetry 0.41) at Pd. That isn't given as a value, since it's what is left of large parts that cancel, on which our codes have disagreed.", "By Löwdin's projections, Cu's d orbitals hold 9.25 electrons, and dxy + dx²−y² − (dxz + dyz)/2 − dz² is +0.61, with z along the axis of Vzz. These counts move charge from anions to cations, so they compare only between sites with like neighbours, and to about 0.03 electron. A positive imbalance makes Vzz more positive, but uneven p orbitals, which aren't counted, often outweigh it.", "The remaining notes are on the crystal's structure and ground state.", "The magnetic order is undecided, since the lowest states are too close to rank with confidence.", "The electrons with a U may settle in several states, and this is the lowest that a search found in this cell."]}, "run_times": {"this_property": ["r²SCAN+U single point with electric field gradients (20 atoms, 192 k-points, spin-polarised): 41 s on 16 vCPUs (AMD EPYC).", "r²SCAN+U single point (20 atoms, 192 k-points, spin-polarised): 47 s on 16 vCPUs (AMD EPYC).", "Together these used 23 vCPU-minutes."]}}